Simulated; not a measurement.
{"property": "migration barrier of a dopant or an impurity", "host": "Nb", "host_structure": "bcc", "guest": "Si", "defect": "Si on a site of Nb, paired with a vacancy of Nb", "definition": "The highest point of the lowest path that was found on which the guest can travel without end in at least one direction, counted from the defect's lowest form (a form is a relaxed local minimum). As for diffusion in equilibrium, the path needn't pass through that form, though a guest that starts there has to get out of it first. Only paths on which the vacancy stays within 4.7 Å of the guest's site count, so the path has any way that the vacancy needs round the guest as well as their exchange. It leaves out the energy to form the vacancy.", "method": "Plane-wave PAW DFT in our DFT code, on the host's r²SCAN lattice, with the supercell fixed and all atoms free. Forms were relaxed from many starts and joined by climbing-image elastic bands, in r²SCAN at 420 eV, in 128 sites with 2×2×2 k-points. In all it took 8 relaxations and 9 bands in r²SCAN. r²SCAN's barrier is from single points on the deciding structures, at 520 eV with 4×4×4 k-points. It has no spin polarisation. There is no zero-point, thermal, spin–orbit or added dispersion term.", "known_errors": "r²SCAN missed 10 measured activation energies of solutes in Cu and Al by 0.23 eV on average (at worst 0.56 too low). No other host was checked. The search can miss a lower form or path. A second one, with other random starts and twice the effort, moved 3 of 97 barriers by over 0.1 eV. VASP, on the same structures, came within 0.02 eV of 18 r²SCAN barriers of closed-shell defects in hosts with a gap, on average, and 0.11 at worst.", "migration_barrier_eV": {"r2SCAN": 0.98}, "r2SCAN_barrier_is_for_travel": "in all three dimensions", "highest_hop_in_which_the_guest_moves": {"top_over_the_lowest_form_eV": {"r2SCAN": 0.98}, "top_over_its_own_lower_end_in_r2SCAN_as_relaxed_eV": 0.74}, "diffusion_by_thermal_vacancies": {"about": "The activation energy is the formation energy, less the binding (positive if they attract), plus the migration barrier, all in r²SCAN.", "r2SCAN_vacancy_formation_eV": 2.82, "r2SCAN_binding_of_the_lowest_pair_eV": 0.53, "r2SCAN_activation_energy_eV": 3.27}, "directions": {"about": "These are r²SCAN's as relaxed, and those by extent count from form A. Directions and planes are in the conventional cell, and stand for their equivalents, which together may span more dimensions than one path does. All but the lowest had a lighter search, and so are upper bounds.", "r2SCAN_barriers_by_extent_of_travel_eV": {"in all three dimensions": 1.0}}, "path": {"about": "Structures and energies here are r²SCAN's as relaxed, before the final single points, and energies count from form A. A letter stands for all of a form's copies by symmetry, and a hop may be taken either way. Up to five of the lowest forms are listed, with those on the path. Other atoms than those named may lie well off their sites.", "forms": {"A": {"r2SCAN_energy_eV": 0.0, "is": "Si on a site of Nb, with a site of Nb empty 3.3 Å from its own. Nearest to the guest are 8 Nb at 2.77 to 2.84 Å and 5 Nb at 3.07 to 3.22 Å."}, "B": {"r2SCAN_energy_eV": 0.26, "is": "Si on a site of Nb, with a site of Nb empty 2.9 Å from its own. Nearest to the guest are 7 Nb at 2.81 to 2.87 Å, 3 Nb at 3.08 to 3.09 Å and 3 Nb at 3.29 Å."}, "C": {"r2SCAN_energy_eV": 0.58, "is": "Si on a site of Nb, with a site of Nb empty 4.7 Å from its own. Nearest to the guest are 8 Nb at 2.83 to 2.88 Å and 6 Nb at 3.18 to 3.32 Å."}}, "hops": [{"hop": 1, "between": ["B", "A"], "largest_moves": "Nb by 2.4 Å", "r2SCAN_energies_along_it_eV": [0.26, 0.34, 0.63, 0.48, 0.2, 0.02, 0.0]}, {"hop": 2, "between": ["B", "B"], "largest_moves": "Si by 2.8 Å", "r2SCAN_energies_along_it_eV": [0.26, 0.43, 0.84, 1.0, 0.89, 0.63, 0.37, 0.26], "is_the_highest": true}], "a_sequence_of_hops_that_repeats": [1, 2, 1], "at_the_highest_saddle": "Nearest to the guest are 6 Nb at 2.73 Å."}, "r2SCAN_as_relaxed_by_sites_in_the_supercell_eV": {"128": 1.0}, "structures": {"about": "The cells are the host's r²SCAN ones. The atoms are those within 4.5 Å of the guest, in Å from it, as r²SCAN relaxed them. The saddle needn't lie beside the lowest form.", "space_group": "Im-3m (229)", "conventional_cell_ang": [[3.303, 0.0, 0.0], [0.0, 3.303, 0.0], [0.0, 0.0, 3.303]], "supercell_ang": [[0.0, 13.213, 0.0], [13.213, 0.0, 0.0], [0.0, 0.0, -13.213]], "lowest_form": ["Si 0.00 0.00 0.00", "Nb -1.48 1.66 1.66", "Nb -1.48 -1.66 -1.66", "Nb -1.48 1.66 -1.66", "Nb -1.48 -1.66 1.66", "Nb 1.87 1.51 1.51", "Nb 1.87 1.51 -1.52", "Nb 1.87 -1.51 1.51", "Nb 1.87 -1.51 -1.51", "Nb -3.07 0.00 0.00", "Nb 0.15 3.21 0.00", "Nb 0.16 0.00 3.21", "Nb 0.16 -3.22 0.00", "Nb 0.16 0.00 -3.22"], "highest_saddle": ["Si 0.00 0.00 0.00", "Nb -2.48 0.79 -0.79", "Nb 0.80 0.80 2.48", "Nb 2.48 -0.79 0.79", "Nb -0.80 2.48 0.80", "Nb -0.80 -0.80 -2.48", "Nb 0.80 -2.48 -0.80", "Nb 0.75 -2.39 2.39", "Nb -0.75 2.39 -2.39", "Nb -2.39 -2.39 -0.75", "Nb -2.39 0.75 2.39", "Nb 2.39 -0.75 -2.39", "Nb 2.39 2.39 0.75", "Nb -2.39 -2.39 2.39", "Nb 2.39 2.39 -2.39", "Nb 0.80 4.18 -0.81", "Nb -0.80 -0.80 4.18", "Nb 4.18 0.81 -0.81", "Nb -4.18 -0.81 0.81", "Nb -0.80 -4.18 0.81", "Nb 0.80 0.80 -4.18"]}, "warnings_in_any_run_including_those_set_aside": {"cutoff_below_recommended": "The cutoff of 420 eV is below the recommended 500 eV."}, "run_times": ["a stretch of the search, which is many r²SCAN relaxations and elastic bands, in our DFT code, 2 runs (127 atoms): 638 to 6,146 s each on 32 vCPUs (AMD EPYC).", "r²SCAN single point, at the higher cutoff and on the finer mesh, in our DFT code, 3 runs (127 atoms): 541 to 642 s each on 16 vCPUs (AMD EPYC).", "r²SCAN relaxation and single point of a cell without the pair, in our DFT code, 3 runs (127 to 128 atoms): 572 to 763 s each on 16 vCPUs (AMD EPYC)."]}